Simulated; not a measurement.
{"formula": "TiTaMo2", "space_group": "P4/mmm", "property": "relaxed structure and formation energy", "method": {"name": "r²SCAN", "program": "dft", "known_error": "On alloys and other crystals with few anions or none in our tests, it missed measured formation enthalpies by 0.05 eV per atom and volumes by 1.5% on average. Its competing phases and elements may have used any of our builds. Put on one zero, their energies agreed within 0.13 meV per atom in nine of ten, but about one magnetic run in fifty ended in another state."}, "notes": ["A learned potential took the relaxation's first steps, and DFT finished it. No distortion of lower symmetry was looked for, except any that an order of spins or orbitals brings, so the crystal may be unstable against one.", "The values with spin–orbit coupling rest on a further run, with no atom moved. All the others leave it out.", "The hull is built from a list of measured and predicted phases of these elements, in the same method. Most of those were relaxed by a learned potential and then loosely by DFT, which in a few left the potential's cell as it was.", "In our tests the cohesive energies of 22 transition metals missed by 0.4 eV per atom on average, and a compound carries its elements' errors in proportion.", "The states at the Fermi level are averaged over about 0.1 eV.", "The formation energy is relative to ω-Ti (lower in r²SCAN than its usual form), bcc Ta and bcc Mo."], "caution": "Some of these results are doubtful; see the notes after them.", "structure": {"cell": {"a": 4.513, "c": 3.182}, "sites": [["Ti", "1a", 0, 0, 0], ["Ta", "1c", 0.5, 0.5, 0], ["Mo", "2e", 0, 0.5, 0.5]], "relaxed_in": "r²SCAN", "before_relaxation": {"source": "a calculated one from the Alexandria database", "space_group": "P4/mmm", "cell": {"a": 4.52, "c": 3.209}, "sites": [["Ti", "1a", 0, 0, 0], ["Ta", "1c", 0.5, 0.5, 0], ["Mo", "2e", 0, 0.5, 0.5]]}}, "values": {"formation_energy_eV_per_atom": -0.097, "energy_above_hull_meV_per_atom": 63, "cohesive_energy_eV_per_atom": 6.07, "band_gap_eV": 0.0, "states_at_fermi_level_per_eV_per_atom": 1.38, "unenhanced_sommerfeld_coefficient_mJ_per_K2_per_mol_of_atoms": 3.25, "density_g_per_cm3": 10.78, "volume_Å3_per_atom": 16.2, "magnetic_order": "none", "formation_energy_with_spin_orbit_eV_per_atom": -0.1, "band_gap_with_spin_orbit_eV": 0.0, "states_at_fermi_level_with_spin_orbit_per_eV_per_atom": 1.36, "dimensions_of_bonding": 3, "is_polar": false, "nearest_neighbours_Å": {"Ta–Mo": 2.76, "Ti–Mo": 2.76}, "neighbours": {"Ti": "8 Mo at 2.76 Å, 2 Ti at 3.18 Å and 4 Ta at 3.19 Å", "Ta": "8 Mo at 2.76 Å, 2 Ta at 3.18 Å and 4 Ti at 3.19 Å", "Mo": "4 Ti at 2.76 Å, 4 Ta at 2.76 Å and 6 Mo (2 at 3.18 and 4 at 3.19 Å)"}, "lowest_mixture_of_other_formulas": [{"formula": "Ti2TaMo2", "space_group": "R-3m", "share_of_atoms": 0.536, "formation_energy_eV_per_atom": -0.137, "structure_is_from": "Alexandria"}, {"formula": "Ta2Mo3", "space_group": "I4/mmm", "share_of_atoms": 0.357, "formation_energy_eV_per_atom": -0.199, "structure_is_from": "Alexandria"}, {"formula": "TiMo2", "space_group": "I4/mmm", "share_of_atoms": 0.107, "formation_energy_eV_per_atom": -0.147, "structure_is_from": "OQMD"}], "energy_above_that_mixture_meV_per_atom": 63}, "notes_on_the_results": {"notes": ["Another structure of this formula, one from Alexandria in space group Fm-3m, lies 8 meV per atom below the crystal. That structure has a formation energy of −0.104 eV per atom and 16.2 Å³ per atom, and is listed with 4 atoms in its primitive cell. On its own mesh of k-points, that structure's gap is zero in r²SCAN.", "No lower state came from starting with parallel or opposed spins."]}, "run_times": {"relaxation_and_ground_state": ["The learned potential PET-MAD, first guess at the structure, which DFT may not use (4 atoms): 8 s on 4 vCPUs (Intel Xeon).", "r²SCAN single point, 16 runs: from 5 s (4 atoms, 504 k-points, light settings) to 28 s (8 atoms, 252 k-points, spin-polarised, light settings) on 4 vCPUs (Intel Xeon), summing to 3.3 min.", "r²SCAN relaxation (4 atoms, 512 k-points, 5 steps): 8 s on 4 vCPUs (Intel Xeon).", "r²SCAN relaxation (4 atoms, 3,328 k-points, 5 steps): 23 s on 16 vCPUs (Intel Xeon).", "r²SCAN single point with band energies (4 atoms, 648 k-points, bands at 312 k-points): 10 s on 4 vCPUs (Intel Xeon).", "r²SCAN single point with density of states (4 atoms, 2,662 k-points): 19 s on 4 vCPUs (Intel Xeon).", "r²SCAN+SOC single point with density of states (4 atoms, 2,662 k-points): 19 s on 16 vCPUs (Intel Xeon).", "Together these used 27 vCPU-minutes."]}}